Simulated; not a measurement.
{"step": "O2* → 2 O*", "covered_by": "Cl*, 4 in the cell, or 4.0 a nm²", "face": "Rh(111)", "about": "Part of a network of reactions for the thermal atomic layer deposition of Rh on itself. The slab was cut from the crystal at rev-vdW-DF2's lattice (a = 3.811 Å), and is 6.6 Å thick, with its lowest 50% of atoms held. In rev-vdW-DF2's tests of this slab with Cl, CO and an adatom, a finer k-mesh than the energies' moved an energy of adsorption by up to 0.01 eV (0.6%), a wider cell (where the site was the same) by 0.04 eV (2.1%), and more held layers by 0.06 eV (3.0%), where the percentages are of those energies' mean size. The clean slab has no moment in rev-vdW-DF2, but r²SCAN+rVV10 has a magnetic state that is 3 meV an atom lower, which isn't used.", "method": "Plane-wave PAW DFT in our DFT code. rev-vdW-DF2 made the structures and vibrations, from starts that learned potentials proposed, and r²SCAN+rVV10, optB88-vdW and RPBE are single points on those structures. optB88-vdW is close kin to rev-vdW-DF2, so their agreement shows little. RPBE has no dispersion, so it binds large fragments too weakly, to the slab and to each other. A star marks what is adsorbed. Energies are electronic, with no zero-point energy unless they say so. PET-MAD ran with D3 dispersion. The slab is Rh64, with its lowest 32 atoms held, in a cell of 1.01 nm² by 22.5 Å, with a dipole correction. Its k-mesh is 2×2 shifted for structures and 3×3 shifted for energies, which are extrapolated from a Gaussian smearing of 0.2 eV. Each energy had a search for lower electronic states. rev-vdW-DF2's also tested for a magnet, and the other methods have spin only where it found one. In a bond or a structure the slab's atoms are marked (s) and the layer's (l), and z is from the slab's highest atom under the layer alone. Atoms count as bonded within 1.22 times the sum of their covalent radii plus 0.1 Å, and hollows of different stacking aren't told apart. Wavenumbers are with the slab held still, so by the reduced mass the stretch of a bond to one of its atoms is too low, by up to about half where that atom is much the lighter. The layer is held still too, so the stretch of a heavy atom's bond to one of its light atoms can be several times too low. The layer's copies are spectators, and whatever the equation names is added to them. Every structure has that same count, which stay whole on the slab but are arranged anew, and its energy is taken against the layer alone, as its own search arranged it, which needn't be the lowest way. What is added can squeeze the spectators into the rest of a small cell, which can cost more than on a wide face at this coverage. Only a metal atom that is added, bare or in a complex, may bond to spectators, and not if one of its ligands is their like. Any other bond to one counts as another species, and so as another step. Whether such a layer would form, or last at a process's temperature, isn't tested here. Each reactant and product is at its lowest found, in a cell of its own with the whole layer. But O2* was sought by landing the free molecule, so a lower form may lie behind a barrier. A path may pass through such a form, and the values still count from the given one.", "the_layer_alone_in_rev-vdW-DF2": {"copies_by_their_bonds": {"Cl to 3 Rh": 4}}, "search": "The learned potential PET-MAD began 18 scans and 40 guesses with the bonds half made, tried tops in 112 further arrangements of the spectators, and refined the lowest. DFT tried 3 of its lowest paths, and a lower one may exist. Moves between sites, of the spectators too, are taken to be faster than the step.", "known_errors": ["Against 15 barriers of small molecules on Ru, Rh, Ir and NiAl, derived from measurements (three are those of functionals that match molecular beams, one of them RPBE), the mean absolute error was 0.41 eV (46% of the mean size) in rev-vdW-DF2, 0.50 (55%) in r²SCAN+rVV10, 0.35 (39%) in optB88-vdW and 0.16 (18%) in RPBE. On average rev-vdW-DF2 put the 7 from the gas 0.56 eV (77%) too low, the 5 splittings on the surface 0.29 eV (31%) too low and the 3 recombinations 0.28 eV (22%) too high. In rev-vdW-DF2, 29 differences between them of over 0.2 eV (0.87 on average) were 58% off, and 86% had the right sign. So rev-vdW-DF2 missed our pass mark (0.2 eV and 25%, with differences under 50% off and 85% right in sign). RPBE met it. Trends between faces are barely tested. No measured case had a halogen, a precursor or a large ligand, or was on Mo or a silicide.", "That check is of clean faces. Among spectators only two values were checked, water's binding among O on Ru and CO's barrier to burning among O on Rh (with 0.44 of a layer, against the measured 0.5), and the mean absolute error was 0.18 eV (20% of the mean size) in rev-vdW-DF2, 0.33 (37%) in r²SCAN+rVV10, 0.18 (21%) in optB88-vdW and 0.27 (30%) in RPBE. These are too few for a pass.", "A lower arrangement may exist. A fragment that is no step's reactant has seldom had such a start.", "Of 161 random states and tops on covered faces, a search twice as long from another seed found one lower by over 0.1 eV for 29 (18%), by 1.12 eV at most, and only a higher one for 25. It found one for 1 of the 2 that had none.", "In 14 random cases with no spin in the narrower cells, VASP's r²SCAN+rVV10 gave the saddles' heights over their two ends within 0.008 eV of this program's on average (1.0% of their mean size), and 0.04 eV at worst."], "outcome": "The top is a saddle that was converged on DFT's forces, with a negative curvature along its mode. DFT relaxations from its two sides gave the structures before and after it. Those could stop at 0.05 eV/Å, so either may be a shelf and no true minimum.", "top_above_the_reactants_eV": {"covered": {"rev-vdW-DF2": 0.19, "r²SCAN+rVV10": 0.25, "optB88-vdW": 0.16, "RPBE": 0.25, "range": "0.09 eV, 42% of their mean size (0.09 eV without RPBE)"}, "clean": {"rev-vdW-DF2": 0.09, "r²SCAN+rVV10": 0.15, "optB88-vdW": 0.08, "RPBE": 0.11}}, "top_above_the_free_molecule_eV": {"covered": {"rev-vdW-DF2": -1.36, "r²SCAN+rVV10": -1.24, "optB88-vdW": -1.42, "RPBE": -0.47, "range": "0.95 eV, 85% of their mean size (0.18 eV without RPBE)", "signs": "agree"}, "clean": {"rev-vdW-DF2": -1.61, "r²SCAN+rVV10": -1.56, "optB88-vdW": -1.66, "RPBE": -0.81}}, "top_above_the_products_eV": {"covered": {"rev-vdW-DF2": 2.39, "r²SCAN+rVV10": 2.61, "optB88-vdW": 2.38, "RPBE": 2.29, "range": "0.32 eV, 13% of their mean size (0.23 eV without RPBE)"}, "clean": {"rev-vdW-DF2": 2.81, "r²SCAN+rVV10": 3.08, "optB88-vdW": 2.8, "RPBE": 2.69}}, "reaction_energy_eV": {"covered": {"rev-vdW-DF2": -2.19, "r²SCAN+rVV10": -2.36, "optB88-vdW": -2.21, "RPBE": -2.04, "range": "0.32 eV, 15% of their mean size (0.17 eV without RPBE)", "signs": "agree"}, "clean": {"rev-vdW-DF2": -2.72, "r²SCAN+rVV10": -2.93, "optB88-vdW": -2.72, "RPBE": -2.58}}, "rise_of_the_top_from_the_clean_face_eV": {"rev-vdW-DF2": 0.25, "r²SCAN+rVV10": 0.32, "optB88-vdW": 0.24, "RPBE": 0.34, "range": "0.10 eV, 35% of their mean size (0.08 eV without RPBE)", "signs": "agree"}, "rates": {"about": "By transition-state theory, at kT/h over the highest in free energy of the top and the two sides, with no tunnelling, diffusion or count of equivalent paths. Where two fragments meet, a constant is per site, and is to be multiplied by both coverages. The adsorbate's atoms vibrate harmonically on a rigid slab, with imaginary modes and those under 50 cm⁻¹ raised to that, which understates the entropy of what is loosely bound. They leave out the layer's own vibrations and the entropy of its arrangements.", "°C": [200, 300, 400], "forward": {"rev-vdW-DF2_zero_point_change_to_the_top_eV": -0.04, "rev-vdW-DF2_prefactor_over_the_top_at_300_°C_per_s": "5.9e+12", "log10_rate_constant_per_s": {"rev-vdW-DF2": [11.1, 11.4, 11.6], "r²SCAN+rVV10": [10.5, 10.9, 11.2], "optB88-vdW": [11.4, 11.6, 11.8], "RPBE": [10.5, 10.9, 11.2], "range": [0.9, 0.7, 0.6], "range_without_RPBE": [0.9, 0.7, 0.6]}}, "backward": {"rev-vdW-DF2_zero_point_change_to_the_top_eV": -0.04, "rev-vdW-DF2_prefactor_over_the_top_at_300_°C_per_s": "1.6e+13", "log10_rate_constant_per_s": {"rev-vdW-DF2": [-11.8, -7.4, -4.3], "r²SCAN+rVV10": [-14.2, -9.4, -6.0], "optB88-vdW": [-11.7, -7.3, -4.2], "RPBE": [-10.8, -6.6, -3.6], "range": [3.4, 2.8, 2.4], "range_without_RPBE": [2.5, 2.1, 1.8]}}, "from_the_gas": {"about": "Of an ideal gas that is trapped at every collision, and then either leaves or takes this step, on 15 sites a nm². It assumes a free way to where the path begins, which may be a ready hole in the layer, so the real chance may be orders of magnitude lower.", "collisions_per_site_and_s_at_10_Pa": [14000.0, 13000.0, 12000.0], "log10_chance_per_collision_if_the_way_in_is_free": {"rev-vdW-DF2": [0.0, 0.0, 0.0], "r²SCAN+rVV10": [0.0, 0.0, 0.0], "optB88-vdW": [0.0, 0.0, 0.0], "RPBE": [0.0, -0.2, -0.5], "range": [0.0, 0.2, 0.5], "range_without_RPBE": [0.0, 0.0, 0.0]}}}, "in_rev-vdW-DF2": {"apart": {"O2*": "O to 1 Rh (×2)", "O*": "O to 3 Rh"}, "along_the_path": {"before": {"eV_against_the_top_on_the_structures_mesh": -0.11, "parting_O1–O2_Å": 1.43, "bonded": "O to 2 Rh; O to 1 Rh"}, "top": {"eV_against_the_top_on_the_structures_mesh": 0.0, "parting_O1–O2_Å": 1.68, "bonded": "O to 2 Rh; O to 1 Rh"}, "after": {"eV_against_the_top_on_the_structures_mesh": -2.23, "parting_O1–O2_Å": 4.63, "bonded": "O to 3 Rh (×2)"}}, "at_the_top": {"bonds_to_the_slab_Å": {"O1–Rh(s)": [1.99, 2.04], "O2–Rh(s)": [1.86]}, "bader_charge_e": -0.89, "bader_charges_e": {"O1": -0.47, "O2": -0.41}, "work_function_eV": {"the_layer_alone": 5.21, "with_it": 5.59}, "wavenumbers_cm-1": "398i 179 239 278 481 563", "to_the_nearest_spectators_Å": ["O2–Cl(l) 3.44", "O1–Cl(l) 3.53", "O2–Cl(l) 3.92"], "structure_Å": "O1 0.00 0.00 1.55; O2 0.00 1.66 1.82; Rh(s) 1.36 -0.12 0.04; Rh(s) -1.26 -0.10 0.02; Rh(s) 0.05 2.27 0.07; Cl(l) 3.38 1.02 1.99; Cl(l) -1.32 -3.26 1.85; Cl(l) -3.91 1.44 1.84"}}, "doubts": ["The barrier to getting through the layer from the gas has no estimate here, and may be what limits this step.", "Some of these results are doubtful; see the notes after them."], "notes_on_the_results": {"doubts": ["In rev-vdW-DF2 1 of 3 starts of O2* on the clean face didn't stay as they were. The lowest of those became 2 O*, 2.59 eV below the given state, which may be short-lived."]}, "run_times": ["a search for a fragment's layers with the learned potential PET-MAD (80 atoms): 1,320 s on 16 vCPUs (AMD EPYC).", "anneals by molecular dynamics, and relaxations with a learned potential, and not DFT (68 atoms): 90 s on one shared H100.", "relaxations with a learned potential, and not DFT (68 atoms): 1 s on one shared H100.", "rev-vdW-DF2 relaxation of a slab in our DFT code, 4 runs (68 atoms): 31 to 46 s each on 16 vCPUs (AMD EPYC).", "rev-vdW-DF2 single point on a slab in our DFT code, with a search for lower electronic states, 3 runs (68 to 70 atoms): 21 to 275 s each on 16 vCPUs (AMD EPYC).", "a search for a fragment's poses with the learned potential PET-MAD (66 atoms): 126 s on 16 vCPUs (AMD EPYC).", "a search for a step's saddles with the learned potential PET-MAD, 2 runs (66 to 70 atoms): 215 to 777 s each on 16 vCPUs (AMD EPYC).", "a search for a fragment's poses among spectators with the learned potential PET-MAD (70 atoms): 176 s on 16 vCPUs (AMD EPYC).", "rev-vdW-DF2 search for a saddle and its ends in our DFT code, with the learned potential PET-MAD choosing the steps (70 atoms): 595 s on 16 vCPUs (AMD EPYC).", "r²SCAN+rVV10 single point on a slab in our DFT code, with a search for lower electronic states, 2 runs (68 to 70 atoms): 103 to 155 s each on 16 vCPUs (AMD EPYC).", "optB88-vdW single point on a slab in our DFT code, with a search for lower electronic states, 2 runs (68 to 70 atoms): 36 to 41 s each on 16 vCPUs (AMD EPYC).", "RPBE single point on a slab in our DFT code, with a search for lower electronic states, 2 runs (68 to 70 atoms): 30 to 33 s each on 16 vCPUs (AMD EPYC).", "rev-vdW-DF2 force constants of an adsorbate by finite differences in our DFT code (70 atoms): 131 s on 16 vCPUs (AMD EPYC)."]}